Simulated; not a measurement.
{"formula": "LiNbO3", "space_group": "R3c", "property": "point defect", "of": {"defect": "In on Li's site"}, "method": {"name": "DD-RSH-CAM supercell at one k-point, with the atoms relaxed from where r²SCAN left them after a search in PBEsol, and corrected for its size, with r²SCAN's changes of energy in a larger supercell of 190 atoms", "program": "VASP 6.6.1, with our DFT code for the band gap and the permittivities, and pydefect 0.10.1 for the correction", "known_error": "This sort of defect wasn't checked systematically, but donors' levels deeper than 0.1 eV were 0.4 eV from measured ones on average, and anion vacancies' 0.2 eV; those tests had no larger supercell and no relaxation in the hybrid. This method failed a later check on impurities of many sorts, though it would have passed without the cases in Ge. It missed 6 of 24 measured levels, and we allowed at most a fifth. With each missed one put at a band edge, it was off by 19% of the gap on average, and a guess of mid-gap by 28%. That leaves out 82 more, which it hadn't settled or hadn't been run for. Of the 17 in hosts other than Ge it missed 3, and was off by 14%, against that guess's 25%."}, "notes": ["Charges from +2 to 0 were calculated, in a supercell of 80 atoms whose images lie 10.3 Å apart. There, at one mean-value k-point, away from Γ, VASP relaxed twelve defect structures with PBEsol, and then, with r²SCAN, the best at each charge that the defect held. A relaxation stops, often at its first step in the second functional, once it is predicted to gain under 4 meV more in the first or 8 meV in the second, and that gain is counted. One that runs out of steps may have up to 50 meV left. The size correction (after Kumagai and Oba) uses a static permittivity of 24 to 39 by axis.", "Only the nearest neighbours are listed, so longer bonds may be left out.", "The remaining notes are on the crystal's structure and ground state.", "In a wide-gap oxide of Ti, V, Nb, Ta, Mo or W, the gap in r²SCAN is typically 0 to 15% below the measured edge of absorption, by our tests."], "caution": "Some of these results are doubtful; see the notes after them.", "structure": {"cell": {"a": 5.137, "c": 13.885}, "sites": [["Li", "6a", 0, 0, 0], ["Nb", "6a", 0, 0, 0.2178], ["O", "18b", 0.0448, 0.3436, 0.2808]], "relaxed_in": "r²SCAN", "starting_structure": "a measured one from the Crystallography Open Database"}, "values": {"host_band_gap_eV": 6.21, "stable_charges": [2, 1, 0], "further_charges_may_be_stable": true, "transition_levels": [{"charges": "+2/+1", "above_valence_band_eV": 4.89, "below_conduction_band_eV": 1.32}, {"charges": "+1/0", "above_valence_band_eV": null, "below_conduction_band_eV": null}], "capture_of_a_carrier": {"charge_before": 1, "captures": "hole", "zero_phonon_line_eV": 4.89, "relaxation_energy_eV": 0.77, "mean_phonon_energy_meV": 96, "huang_rhys_factor": 8.0, "classical_barrier_to_nonradiative_capture_eV": 5.51, "emission_peak_if_radiative_eV": 4.12, "emission_width_at_300_K_eV": 0.66}}, "ground_state": {"method": "r²SCAN", "program": "our DFT code", "energy_above_hull_meV_per_atom": 0, "magnetic_order": "none"}, "notes_on_the_results": {"notes": ["VASP then relaxed the perfect cell and three of the defect's structures in DD-RSH-CAM, on the same lattice. The perfect cell's atoms moved by up to 0.04 Å, which gained 0.47 eV, and the defect's structures were given the same moves beforehand. The valence-band top is the perfect cell's highest level, moved by r²SCAN's step from its k-point to the true top. The gap of 6.21 eV is DD-RSH-CAM's by our DFT code on r²SCAN's structure, plus the 0.15 eV by which relaxing widened it at the cell's k-point. DD-RSH-CAM's share of exact exchange falls from 100% at short range to 20% at long range, which is the inverse of the crystal's electronic permittivity, and is half way between at 0.3 Å. Where a band edge is made of d levels whose shell isn't full, DD-RSH-CAM's gap can be far too wide: by 1 to 3 eV in the monoxides from MnO to NiO (Liu et al., 2020, J. Phys.: Condens. Matter 32, 015502). In our tests it is 0.7 eV too wide in TiO₂, whose shell is empty, and in LiCoO₂, whose cobalt has no moment, it is 6.5 eV where HSE06 gives 4.2.", "With r²SCAN, VASP also relaxed the states that are stable or nearly so in a larger supercell, of 190 atoms whose images lie 13.7 Å apart, and corrected them likewise. That changed their energies by +0.05 eV at +2 and +0.02 eV at +1. DD-RSH-CAM wasn't run in that cell, and its energies at those charges are given the same changes.", "As the Fermi level rises through the gap, the defect's charge goes from +2 to +1, then 0. (+2/+1) lies 4.89 eV above the valence-band top and 1.32 eV below the conduction-band bottom. (+1/0) isn't settled: at a charge of 0, a further electron may well be held like the one before it, but this method can't show by how much. It isn't known whether the defect can turn negative.", "Counting from the valence-band top, the study from r²SCAN's energies, in HSE06's gap of 5.0 eV, has (+2/+1) at 4.43 eV; (+1/0) not settled. That puts (+2/+1) 0.60 eV below HSE06's conduction-band bottom. That study's energy at a charge of +1 isn't plain r²SCAN's, whose self-interaction tends to spread a carrier. The trapped electron's energy is taken from its orbital, as calculated in the same structure without that carrier.", "At a charge of +2, it has 6 O at 2.09 to 2.24 Å, where Li had 6 O at 2.08 to 2.26 Å. At a charge of +1, with one unpaired electron and 72% of the atoms' spin on one Nb, it has 6 O at 2.07 to 2.23 Å, where Li had 6 O at 2.08 to 2.26 Å.", "The defect's own relaxation in DD-RSH-CAM gained 0.05 eV at +2 and 0.23 eV at +1. With self-interaction taken out, the study in r²SCAN traps an electron 0.60 eV from the conduction-band bottom, at a charge of +1. Methods can differ by half an eV or more on such a carrier, even on one structure.", "At a charge of +1 the defect can capture a hole from the valence-band top, which frees 4.89 eV. The atoms then move, by 1.6 amu^½ Å in mass-weighted distance, and give 0.77 eV to phonons, so the emission peaks at 4.12 eV. Of that relaxation, 0.19 eV is the correction for the cell's size, mostly for the ions' polarisation beyond it. The motion and its forces are only those within the cell. By the forces that set off that motion, the phonons' mean energy is 96 meV, and so the Huang–Rhys factor is 8.0. That makes the band 0.64 eV wide at half its height in the cold, and 0.66 eV at 300 K. The two states' parabolas cross 5.5 eV up, which is the classical barrier to capture without light. Any error in DD-RSH-CAM's gap passes into these energies. Stiff modes rule the phonons' mean energy, so the Huang–Rhys factor is a lower bound. This hybrid's light wasn't checked against measurement.", "The functionals r²SCAN, HSE06 and DD-RSH-CAM agree that this defect can turn positive (a donor level), and that it is stable at a charge of +2, +1 and 0. A level counts here however deep it is, and needn't dope the crystal. Further charges may be stable in each. The one level that can be compared is (+2/+1): r²SCAN, HSE06 and DD-RSH-CAM put it 88%, 85% and 79% of the way up their gaps, and differ by 9% of the gap. Levels that aren't settled in r²SCAN, HSE06 or DD-RSH-CAM are left out of this comparison, and the functionals may differ more on those. These results aren't independent: each hybrid starts from r²SCAN's structures and spins and tries no other charge, and r²SCAN takes HSE06's band edges.", "Across a series of dopants on Li's site in this crystal, r²SCAN, HSE06 and DD-RSH-CAM mostly agree on the trend of the levels that all three give as values. Among 10 dopants, 13 pairs of those levels have the same charges and lie at least 5% of the gap apart in some functional, and all three put 11 of these pairs in the same order. That leaves out any level that one of them doesn't settle, on which they may agree less. On whether a dopant can turn positive, negative, both or neither anywhere in the gap, they agree for 7 of the 7 whose stable charges all three give."]}, "run_times": {"this_property": ["Our DFT code, r²SCAN DFPT permittivity and Born charges with their ground state (10 atoms, 108 k-points, further k-points of its own for the field's response): 11 s on 4 vCPUs (Intel Xeon).", "Our DFT code, RPA@r²SCAN dielectric matrix at one q-point with its ground state (10 atoms, 4 k-points, 950 empty bands, 150 eV screening cutoff): 3 s on 16 vCPUs (AMD EPYC).", "Our DFT code, DD-RSH-CAM single point (10 atoms, 4×4×4 k-mesh): 25 s on 16 vCPUs (AMD EPYC).", "Our DFT code, DD-RSH-CAM's screened stand-in single point with band energies (10 atoms, 4×4×4 k-mesh, bands at 5 k-points): 25 s on 16 vCPUs (AMD EPYC).", "Our DFT code, r²SCAN single point (10 atoms, 108 k-points): 6 s on 4 vCPUs (AMD EPYC).", "Our DFT code, HSE06 single point with band energies (10 atoms, 4×4×4 k-mesh, bands at 5 k-points): 23 s on 16 vCPUs (AMD EPYC).", "Our DFT code, r²SCAN single point with band energies (10 atoms, 6×6×6 k-mesh, bands at 4 k-points): 8 s on 4 vCPUs (AMD EPYC).", "Our DFT code, r²SCAN DFPT Γ-point phonons, permittivity and Born charges with their ground state (10 atoms, 108 k-points, further k-points of its own for the field's response): 26 s on 4 vCPUs (AMD EPYC 9R45).", "pydefect, finite-size charge corrections, 22 runs: 1 to 4 s each on 4 vCPUs, summing to 50 s.", "Its runs, timed or not, include those on the perfect crystal, and the semilocal search for the defect's structures."]}}